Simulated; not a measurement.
{"formula": "MnAgZn6", "space_group": "P4/mmm", "property": "Bader charges", "method": {"name": "r²SCAN, with Bader's analysis of the density", "program": "our DFT code", "known_error": "In our tests on over 100 crystals, our DFT code's and VASP's mean charges of an element differed by 0.01 e in the median, and by about 0.3 e at most, in perchlorates, where our DFT code's match a calculation with all the electrons."}, "notes": ["Sites are numbered by element in the order of the structure's list, and are given only where an element's atoms differ by 0.05 e or more.", "A Bader charge is not an oxidation state: in a salt it's usually smaller, and in an alloy it also counts how the atoms share the space.", "Our own script averages the atoms' charges, and gives any maximum of the density on a bond between two like atoms of a non-metal or metalloid to those atoms.", "Electrons between the atoms, as in an electride, count as an atom's unless the density has a maximum there.", "The remaining notes are on the crystal's structure and ground state.", "r²SCAN can give a metal moments that are too large, or that the real one lacks, and can choose the wrong order."], "values": {"mean_charges_e": {"Mn": 0.42, "Ag": -0.37, "Zn": -0.01}, "charges_of_unlike_sites_e": {"Zn1": -0.07, "Zn2": 0.1, "Zn3": -0.02}, "mean_basin_volumes_Å3": {"Mn": 12.9, "Ag": 17.6, "Zn": 14.1}}, "structure": {"cell": {"a": 3.972, "c": 7.282}, "sites": [["Mn", "1a", 0, 0, 0], ["Ag", "1b", 0, 0, 0.5], ["Zn", "1c", 0.5, 0.5, 0], ["Zn", "1d", 0.5, 0.5, 0.5], ["Zn", "4i", 0, 0.5, 0.2432]], "relaxed_in": "r²SCAN", "starting_structure": "a calculated one from the Alexandria database"}, "ground_state": {"method": "r²SCAN", "program": "our DFT code", "energy_above_hull_meV_per_atom": 28, "magnetic_order": "ferromagnetic"}, "run_times": {"this_property": ["Our DFT code, r²SCAN single point with Bader charges (8 atoms, 784 k-points, spin-polarised): 65 s on 4 vCPUs (AMD EPYC)."]}}